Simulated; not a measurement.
{"molecule": "Nb(SH)5", "what": "How pentakis(sulfanyl)niobium ionises, takes up an electron and breaks into ions, in the gas", "formula": "H5NbS5", "ligands": {"SH": "sulfanyl"}, "about": "Each species is calculated as one molecule in vacuum, in its lowest form found. Molecules are chosen to fill series, and some have never been made.", "series": ["The ions of NbX5, in the gas", "The ions of Nb(SH)ₙ, in the gas", "Ions by the loss of X from NbX5, in the gas", "Ions by the loss of SH from Nb(SH)ₙ, in the gas"], "method": {"program": "PySCF 2.15.1, with density fitting. Our own code converges most of its orbitals, by direct minimisation, moves the atoms, and does some of its sums in a faster order.", "structures": "Relaxed in ωB97X-D3(BJ) and def2-TZVP (def2-SVP on C and H past 12 atoms), with core potentials beyond Kr, and with diffuse s and p functions for an anion. Differences of its forces gave the harmonic vibrations. Hirshfeld's charges and spins rest on spherical, spin-restricted Hartree–Fock atoms in their ground configurations, with fractional fillings.", "search": "A neutral's shapes, conformers and spins were searched with the learned potential OrbMol-v2, and then with DFT. Each ion was relaxed in its likely spins, first in def2-SVP, from the neutral's structure, from forms that the potential proposed and, with up to 8 atoms, from stretched and bent ones. It's the lowest form that any start reached, even if its bonds changed. Other isomers weren't searched for, and may lie lower.", "energies": "Differences of single points on those structures, with all electrons and scalar relativity (X2C), in x2c-TZVPPall with diffuse s, p and d functions (on H, x2c-TZVPall with a diffuse s). Each electronic state is the lowest found in ωB97X-D3(BJ), and the other methods start from it. Open shells are unrestricted, and so is a singlet where that was found to lower it. The main method is ωB97M-V, whose VV10 term is added after convergence, and B2GP-PLYP is a double hybrid. Each species has the spin that is lowest in ωB97M-V, unless all three other functionals put another lower. PBE0, and r²SCAN more so, tend to spread a hole or an extra electron too widely, which makes such ions too stable. An anion counts only if it holds its electron, in ωB97M-V and at its own structure, since the energy of one that doesn't depends on the basis.", "CCSD(T)": "On BHandHLYP's determinant of the same state, in x2c-QZVPPall with diffuse s to f functions (on H, x2c-TZVPPall with diffuse s and p). The empty orbitals are cut to the natural ones with fillings over about 10⁻⁴, and MP2 adds the rest. The valence is correlated, with the outer core of groups 1 to 12 and the filled d shell of groups 13 and 14. It isn't extrapolated to a complete basis.", "shared_terms": "Every method's value includes the same spin–orbit shift, from two-component X2C with Boettger's screening, in a split-valence basis, with 30% exact and 70% non-collinear Slater exchange, whose spin part is scaled where a transition metal's spin would otherwise change. In tests that scaling itself lowered a state by up to 0.14 eV (2% of an ionisation energy), and which states had it isn't recorded. The shift can also miss much of a degenerate level's lowering, which matters most in small radicals of heavy metals. Adiabatic values and thresholds are for 0 K, with the same unscaled zero-point energies. Vertical ones have none. An affinity is positive where the anion lies below the neutral.", "neutrals_whose_search_was_refined_in_PBE0-D3(BJ)_in_dft": ["SH"]}, "checks_against_measurements": ["On 24 measured vertical ionisation energies of transition metals' compounds (d⁰ and d¹⁰ halides and oxides, metallocenes and two carbonyls), ωB97M-V is off by a mean of 0.22 eV (2.3%), which passes the limit of 5% that was set beforehand, as do its trends. It had no case like this one, so this counts as unchecked.", "On 23 measured adiabatic ionisation energies of transition metals' compounds (small oxides, carbonyls, Cp compounds and three monofluorides), ωB97M-V is off by a mean of 0.22 eV (2.9%), which passes the limit of 5% that was set beforehand, as do its trends. It had no case like this one, so this counts as unchecked.", "On 36 measured adiabatic electron affinities of transition metals' compounds (mostly oxides and carbonyls, with only two halides), ωB97M-V is off by a mean of 0.20 eV (9.8%), which passes the limit of 12% that was set beforehand, as do its trends. It had no case like this one, so this counts as unchecked.", "On 14 measured vertical detachment energies (two thirds of them of metal halides' closed-shell anions), ωB97M-V is off by a mean of 0.13 eV (2.7%), but that is too few to judge. It gave no value for 1 more. Its mean signed error is -2.0%, and its largest is 0.22 eV. Its differences between related molecules are 17% off, and 5 of the 5 that are clearly not zero have the right sign. The other methods' mean errors are PBE0-D3(BJ) 11.1% on 14, r²SCAN-D4 15.0% on 14, B2GP-PLYP-D3(BJ) 5.4% on 14, CCSD(T) 1.2% on 14.", "On 16 measured thresholds of dissociative ionisation (of halomethanes, three hydrides and three carbonyls), ωB97M-V is off by a mean of 0.25 eV (2.1%), which passes the limit of 3% that was set beforehand, as do its trends. It had no case like this one, so this counts as unchecked.", "Vertical affinities and the other thresholds have no check of their own."], "check_of_the_search": "120 of these molecules, of up to 25 atoms, were drawn at random and calculated again from other starts, with twice the search. Of 63 main-group ones, 59 kept their ionisation energies and adiabatic affinity within 0.05 eV (about 0.5% of an ionisation energy), and in 1 a value changed by over 0.2 eV or only one search found the ion. Of 57 with a transition metal, 54 kept their ionisation energies and adiabatic affinity within 0.05 eV (about 0.5% of an ionisation energy), and in none a value changed by over 0.2 eV or only one search found the ion.", "check_in_a_second_code": "Psi4 1.11 repeated ωB97M-V's single points for 56 small molecules drawn at random, from its own first guess and with no search for the electronic state. Of 99 adiabatic ionisation energies and affinities, 88 agree within 0.02 eV (about 0.2% of an ionisation energy, or 1% of an affinity), and 9 differ by over 0.1 eV. In 8 of those Psi4's total energies are the higher, as they would be if it stopped in a higher state. The median difference is 0.3 meV. ", "doubts": ["Some of these results are doubtful; see the notes after them."], "ionisation": {"vertical_ionisation_energy": {"eV": {"ωB97M-V": 9.09, "PBE0-D3(BJ)": 8.85, "r²SCAN-D4": 8.73, "B2GP-PLYP-D3(BJ)": 8.96, "CCSD(T)": 9.05}, "agreement": "They agree on its sign, and span 0.36 eV (4% of ωB97M-V's).", "of_which_eV": {"spin–orbit": 0.0}}, "adiabatic_ionisation_energy": {"the_ion_is": "rearranged", "eV": {"ωB97M-V": 8.16, "PBE0-D3(BJ)": 8.21, "r²SCAN-D4": 8.39, "B2GP-PLYP-D3(BJ)": 8.49, "CCSD(T)": 8.48}, "agreement": "They agree on its sign, and span 0.33 eV (4% of ωB97M-V's).", "of_which_eV": {"zero-point": 0.01, "spin–orbit": 0.0}}, "the_ion's_relaxation_from_the_neutral's_structure_in_ωB97M-V_eV": -0.95, "the_orbital_that_is_emptied_in_ωB97M-V": {"percent_on": {"S 3p": 97}, "rms_radius_Å": 2.3, "without_that_electron_it_is_a": "doublet"}, "notes": ["Nb(SH)5⁺ has 1 new S–S contact at a bonding distance (2.07 Å).", "A spectrum is unlikely to show the adiabatic value, since that form is so unlike the neutral, and a barrier may lie between them."]}, "attachment": {"vertical_electron_affinity": {"eV": {"ωB97M-V": 2.37, "PBE0-D3(BJ)": 2.18, "r²SCAN-D4": 2.0, "B2GP-PLYP-D3(BJ)": 1.99, "CCSD(T)": 2.16}, "agreement": "They agree on its sign, and span 0.38 eV (16% of ωB97M-V's).", "of_which_eV": {"spin–orbit": 0.0}}, "adiabatic_electron_affinity": {"eV": {"ωB97M-V": 3.17, "PBE0-D3(BJ)": 2.94, "r²SCAN-D4": 2.82, "B2GP-PLYP-D3(BJ)": 2.78, "CCSD(T)": 2.99}, "agreement": "They agree on its sign, and span 0.39 eV (12% of ωB97M-V's).", "of_which_eV": {"zero-point": 0.04, "spin–orbit": 0.0}}, "anion's_vertical_detachment_energy": {"eV": {"ωB97M-V": 3.51, "PBE0-D3(BJ)": 3.34, "r²SCAN-D4": 3.16, "B2GP-PLYP-D3(BJ)": 3.17, "CCSD(T)": 3.32}, "agreement": "They agree on its sign, and span 0.35 eV (10% of ωB97M-V's).", "of_which_eV": {"spin–orbit": 0.0}}, "the_ion's_relaxation_from_the_neutral's_structure_in_ωB97M-V_eV": -0.77, "the_extra_electron's_orbital_in_the_relaxed_anion_in_ωB97M-V": {"percent_on": {"Nb 4d": 82, "H 1s": 7, "S 3p": 5}, "rms_radius_Å": 1.6, "without_that_electron_it_is_a": "singlet"}}, "breaking": {"a_threshold_is": "The least energy that an electron has to bring, for two parts at rest in their lowest forms. An ion can appear later than that, since no barrier or rate of breaking is calculated, and attachment happens only at the molecule's resonances, which aren't calculated either. A negative threshold means that the step gives out energy. To break a bond into neutrals or an ion pair, an electron usually has to excite the molecule first, which can take several eV more than the energy given. Only the breaks that are listed were calculated, and another, such as one within a ligand or the loss of H2 or HX, may need less.", "breaks": [{"parts": [{"species": "Nb(SH)4", "name": "tetrakis(sulfanyl)niobium", "spins": {"Nb(SH)4": "doublet", "Nb(SH)4⁺": "singlet", "Nb(SH)4⁻": "triplet"}, "in_ωB97M-V_eV": {"adiabatic ionisation energy": 7.44, "adiabatic electron affinity": 1.97}}, {"species": "SH", "name": "sulfanyl radical", "spins": {"SH": "doublet", "SH⁺": "triplet", "SH⁻": "singlet"}, "in_ωB97M-V_eV": {"adiabatic ionisation energy": 10.39, "adiabatic electron affinity": 2.27}}], "thresholds": [{"bond dissociation energy at 0 K": "Nb(SH)5 → Nb(SH)4 + SH", "eV": {"ωB97M-V": 1.84, "PBE0-D3(BJ)": 1.99, "r²SCAN-D4": 2.06, "B2GP-PLYP-D3(BJ)": 2.21, "CCSD(T)": 2.08}, "agreement": "They agree on its sign, and span 0.37 eV (20% of ωB97M-V's).", "of_which_eV": {"zero-point": -0.16, "spin–orbit": -0.02}}, {"dissociative ionisation": "e⁻ + Nb(SH)5 → Nb(SH)4⁺ + SH + 2 e⁻", "eV": {"ωB97M-V": 9.28, "PBE0-D3(BJ)": 9.33, "r²SCAN-D4": 9.26, "B2GP-PLYP-D3(BJ)": 9.33, "CCSD(T)": 9.35}, "agreement": "They agree on its sign, and span 0.09 eV (1% of ωB97M-V's).", "of_which_eV": {"zero-point": -0.16, "spin–orbit": -0.03}, "dissociation_energy_of_Nb(SH)5⁺_into_these_in_ωB97M-V_eV": 1.12}, {"dissociative ionisation": "e⁻ + Nb(SH)5 → Nb(SH)4 + SH⁺ + 2 e⁻", "eV": {"ωB97M-V": 12.23, "PBE0-D3(BJ)": 12.35, "r²SCAN-D4": 12.43, "B2GP-PLYP-D3(BJ)": 12.5, "CCSD(T)": 12.42}, "agreement": "They agree on its sign, and span 0.27 eV (2% of ωB97M-V's).", "of_which_eV": {"zero-point": -0.17, "spin–orbit": 0.0}, "dissociation_energy_of_Nb(SH)5⁺_into_these_in_ωB97M-V_eV": 4.07}, {"dissociative attachment": "e⁻ + Nb(SH)5 → Nb(SH)4⁻ + SH", "eV": {"ωB97M-V": -0.13, "PBE0-D3(BJ)": 0.18, "r²SCAN-D4": 0.33, "B2GP-PLYP-D3(BJ)": 0.52, "CCSD(T)": 0.24}, "agreement": "They disagree on its sign, and span 0.65 eV (500% of ωB97M-V's).", "of_which_eV": {"zero-point": -0.19, "spin–orbit": -0.03}, "dissociation_energy_of_Nb(SH)5⁻_into_these_in_ωB97M-V_eV": 3.04}, {"dissociative attachment": "e⁻ + Nb(SH)5 → Nb(SH)4 + SH⁻", "eV": {"ωB97M-V": -0.42, "PBE0-D3(BJ)": -0.2, "r²SCAN-D4": -0.15, "B2GP-PLYP-D3(BJ)": 0.03, "CCSD(T)": -0.17}, "agreement": "They leave its sign open, as one is within 0.05 eV of zero, and span 0.45 eV (107% of ωB97M-V's).", "of_which_eV": {"zero-point": -0.16, "spin–orbit": 0.0}, "dissociation_energy_of_Nb(SH)5⁻_into_these_in_ωB97M-V_eV": 2.75}, {"ion pair": "e⁻ + Nb(SH)5 → Nb(SH)4⁺ + SH⁻ + e⁻", "eV": {"ωB97M-V": 7.01, "PBE0-D3(BJ)": 7.14, "r²SCAN-D4": 7.05, "B2GP-PLYP-D3(BJ)": 7.15, "CCSD(T)": 7.1}, "agreement": "They agree on its sign, and span 0.14 eV (2% of ωB97M-V's).", "of_which_eV": {"zero-point": -0.16, "spin–orbit": 0.0}}]}], "notes": ["In ωB97M-V the lowest dissociative ionisation here is e⁻ + Nb(SH)5 → Nb(SH)4⁺ + SH + 2 e⁻, at 9.28 eV. It's the lowest in the other methods too.", "In ωB97M-V the lowest dissociative attachment here is e⁻ + Nb(SH)5 → Nb(SH)4 + SH⁻, at -0.42 eV. It's the lowest in the other methods too."]}, "structures": [{"species": "Nb(SH)5", "spin": "singlet", "starts_relaxed": {"by the learned potential": 40, "by DFT": 4}, "in_ωB97X-D3(BJ)": {"parts": [{"part": "Nb", "count": 1, "Hirshfeld_charge_e": 0.57}, {"part": "SH", "count": 1, "distances_Å": {"Nb–S": 2.342}, "Hirshfeld_charge_e": -0.11}, {"part": "SH", "count": 1, "distances_Å": {"Nb–S": 2.372}, "Hirshfeld_charge_e": -0.13}, {"part": "SH", "count": 1, "distances_Å": {"Nb–S": 2.374}, "Hirshfeld_charge_e": -0.11}, {"part": "SH", "count": 1, "distances_Å": {"Nb–S": 2.391}, "Hirshfeld_charge_e": -0.16}, {"part": "SH", "count": 1, "distances_Å": {"Nb–S": 2.324}, "Hirshfeld_charge_e": -0.06}], "angles_degrees": {"S–Nb–S": [79, 80, 87, 95, 97, 105, 112, 121, 127, 156]}, "zero_point_energy_eV": 1.331, "atoms_Å": "Nb 0.000 0.000 0.000; S -0.255 0.374 -2.297; H 0.647 1.365 -2.373; S -1.728 -1.612 -0.205; H -2.627 -0.686 -0.583; S 2.234 0.788 0.156; H 2.884 -0.211 -0.455; S 1.066 -1.877 1.030; H 0.110 -2.817 1.024; S -0.907 1.718 1.275; H -0.668 1.036 2.410"}}, {"species": "Nb(SH)5⁺", "spin": "doublet", "⟨S²⟩_in_ωB97M-V": 0.76, "starts_relaxed": {"by the learned potential": 38, "by DFT": 4}, "in_ωB97X-D3(BJ)": {"parts": [{"part": "Nb", "count": 1, "Hirshfeld_charge_e": 0.51, "Hirshfeld_spin": 0.79}, {"part": "SH", "count": 1, "distances_Å": {"Nb–S": 2.313}, "Hirshfeld_charge_e": -0.05, "Hirshfeld_spin": 0.05}, {"part": "SH", "count": 1, "distances_Å": {"Nb–S": 2.303}, "Hirshfeld_charge_e": -0.02, "Hirshfeld_spin": 0.03}, {"part": "SH", "count": 1, "distances_Å": {"Nb–S": 2.662}, "Hirshfeld_charge_e": 0.29, "Hirshfeld_spin": 0.04}, {"part": "SH", "count": 1, "distances_Å": {"Nb–S": 2.302}, "Hirshfeld_charge_e": -0.04, "Hirshfeld_spin": 0.06}, {"part": "SH", "count": 1, "distances_Å": {"Nb–S": 2.536}, "Hirshfeld_charge_e": 0.31, "Hirshfeld_spin": 0.04}], "angles_degrees": {"S–Nb–S": [47, 85, 98, 99, 107, 113, 114, 116, 145]}, "zero_point_energy_eV": 1.343, "atoms_Å": "Nb 0.000 0.000 0.000; S 1.057 -0.099 -2.055; H 2.223 0.510 -1.787; S -2.099 -0.905 -0.284; H -2.355 -0.309 -1.466; S 1.378 2.032 1.030; H 1.712 2.871 0.032; S 1.049 -1.259 1.617; H 0.582 -2.466 1.247; S -0.662 2.316 0.792; H -0.983 2.146 2.090"}}, {"species": "Nb(SH)5⁻", "spin": "doublet", "⟨S²⟩_in_ωB97M-V": 0.76, "starts_relaxed": {"by the learned potential": 38, "by DFT": 3}, "in_ωB97X-D3(BJ)": {"parts": [{"part": "Nb", "count": 1, "Hirshfeld_charge_e": 0.44, "Hirshfeld_spin": 0.82}, {"part": "SH", "count": 1, "distances_Å": {"Nb–S": 2.421}, "Hirshfeld_charge_e": -0.29, "Hirshfeld_spin": 0.05}, {"part": "SH", "count": 2, "distances_Å": {"Nb–S": 2.406}, "Hirshfeld_charge_e": -0.3, "Hirshfeld_spin": 0.04}, {"part": "SH", "count": 1, "distances_Å": {"Nb–S": 2.44}, "Hirshfeld_charge_e": -0.31, "Hirshfeld_spin": 0.05}, {"part": "SH", "count": 1, "distances_Å": {"Nb–S": 2.393}, "Hirshfeld_charge_e": -0.25, "Hirshfeld_spin": 0.0}], "angles_degrees": {"S–Nb–S": [86, 87, 96, 101, 115, 130, 164]}, "zero_point_energy_eV": 1.294, "atoms_Å": "Nb 0.000 0.000 0.000; S -0.901 1.133 -1.941; H 0.111 1.963 -2.233; S -1.594 -1.753 -0.418; H -2.345 -1.184 -1.372; S 2.162 0.374 -0.988; H 2.949 -0.300 -0.137; S 1.092 -1.603 1.480; H 0.045 -2.359 1.843; S -0.686 1.660 1.581; H -0.119 0.999 2.600"}}], "notes_on_the_results": {"doubts": ["ωB97M-V is 0.37 eV from CCSD(T) for e⁻ + Nb(SH)5 → Nb(SH)4⁻ + SH, so the main value is unsure.", "CCSD(T) is unsure, since its triples move it by 0.74 eV for e⁻ + Nb(SH)5 → Nb(SH)4⁻ + SH.", "The singlet of Nb(SH)4⁻ lies too close to its triplet to be sure of its spin."]}, "run_times": ["search over shapes, conformers and spins, with the learned potential OrbMol-v2, 2 runs (9 to 11 atoms): 32 to 58 s each on 4 vCPUs (AMD EPYC).", "ωB97X-D3(BJ) relaxations of a neutral species, with its vibrations, and its single points in four functionals and with spin–orbit coupling, and its ions at that structure, its Hartree–Fock orbitals and its dipole in small fields, in PySCF, 2 runs (9 to 11 atoms): 1,158 to 1,709 s each on 8 vCPUs (AMD EPYC, Intel Xeon).", "CCSD(T) in a quadruple-zeta basis, in PySCF, 6 runs (11 atoms): 1,003 to 9,953 s each on 32 vCPUs (AMD EPYC, Intel Xeon).", "search over the ions' shapes, conformers and spins, with the learned potential OrbMol-v2, 2 runs (9 to 11 atoms): 74 to 75 s each on 4 vCPUs (AMD EPYC).", "ωB97X-D3(BJ) relaxations of a cation, with its vibrations, and its single points in four functionals and with spin–orbit coupling, in PySCF, 2 runs (9 to 11 atoms): 692 to 1,407 s each on 8 vCPUs (AMD EPYC).", "ωB97X-D3(BJ) relaxations of an anion, with its vibrations, and its single points in four functionals and with spin–orbit coupling, in PySCF, 2 runs (9 to 11 atoms): 1,799 to 1,846 s each on 8 vCPUs (AMD EPYC).", "CCSD(T) in a quadruple-zeta basis, in PySCF, 6 runs (9 atoms): 293 to 4,924 s each on 16 vCPUs (AMD EPYC).", "ωB97X-D3(BJ) relaxations of a neutral species, with its vibrations, and its single points in four functionals and with spin–orbit coupling, and its ions at that structure, its Hartree–Fock orbitals and its dipole in small fields, in PySCF (2 atoms): 40 s on 4 vCPUs (AMD EPYC).", "CCSD(T) in a quadruple-zeta basis, in PySCF, 3 runs (2 atoms): 8 to 18 s each on 4 vCPUs (AMD EPYC).", "ωB97X-D3(BJ) relaxations of a cation, with its vibrations, and its single points in four functionals and with spin–orbit coupling, in PySCF (2 atoms): 25 s on 4 vCPUs (AMD EPYC).", "ωB97X-D3(BJ) relaxations of an anion, with its vibrations, and its single points in four functionals and with spin–orbit coupling, in PySCF (2 atoms): 28 s on 4 vCPUs (AMD EPYC)."]}